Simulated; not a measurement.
{"formula": "Mg6AgGa2", "space_group": "C2/m", "property": "electric field gradients and quadrupole couplings", "method": {"name": "r²SCAN", "program": "dft", "known_error": "In our tests on 74 crystals, 83 quadrupole couplings of various elements lay typically 10% from the measured ones, and within 25% four times in five, though small ones can be far off."}, "notes": ["The gradients are for atoms at rest. Vzz is the tensor's principal value of largest size. A coupling is the size of eQVzz/h, for the isotope's tabulated quadrupole moment Q (Stone, IAEA, INDC(NDS)-0833, 2021). A site's number counts its element's sites in the structure's order."], "caution": "Some of these results are doubtful; see the notes after them.", "structure": {"cell": {"a": 8.265, "b": 4.811, "c": 8.859, "beta": 89.82}, "sites": [["Mg", "4i", 0.0008, 0, 0.6845], ["Mg", "4i", 0.3332, 0, 0.4474], ["Mg", "4i", 0.3329, 0, 0.0988], ["Ag", "2a", 0, 0, 0], ["Ga", "4i", 0.335, 0, 0.7679]], "relaxed_in": "r²SCAN", "starting_structure": "a calculated one from the Alexandria database"}, "values": {"sites": {"Mg1": {"Vzz_1e21_V_per_m2": -0.19, "asymmetry": 0.14, "isotope": "25Mg", "quadrupole_coupling_size_MHz": 0.912, "highest_NQR_line_MHz": 0.272}, "Mg2": {"Vzz_1e21_V_per_m2": -0.16, "asymmetry": 0.19, "isotope": "25Mg", "quadrupole_coupling_size_MHz": 0.785, "highest_NQR_line_MHz": 0.234}, "Mg3": {"Vzz_1e21_V_per_m2": 0.15, "asymmetry": 0.58, "isotope": "25Mg", "quadrupole_coupling_size_MHz": 0.706, "highest_NQR_line_MHz": 0.2}, "Ag": {"Vzz_1e21_V_per_m2": 1.68, "asymmetry": 0.03}, "Ga": {"Vzz_1e21_V_per_m2": 1.24, "asymmetry": 0.28, "Vzz_axis": "along c (towards a neighbouring Mg)", "isotope": "69Ga", "quadrupole_coupling_size_MHz": 5.13, "highest_NQR_line_MHz": 2.6}}}, "ground_state": {"method": "r²SCAN", "program": "dft", "energy_above_hull_meV_per_atom": 79, "magnetic_order": "none"}, "notes_on_the_results": {"notes": ["At Ga, a coarser mesh of k-points changes the gradient by 5%.", "By Löwdin's projections, Ga's p orbital along the axis of Vzz holds 1.19 electrons, and the two across it 1.24 each on average. These counts move charge from anions to cations, so they compare only between sites with like neighbours, and to about 0.03 electron. In our tests an imbalance of under 0.2 electron followed the gradient poorly.", "At Mg1, Mg2, Mg3 and Ag, a coarser mesh of k-points may change the gradient by up to a quarter, or by 0.04 × 10²¹ V/m² where it is small.", "The remaining notes are on the crystal's structure and ground state.", "The crystal's structure is within 0.1 Å of space group P-3m1."]}, "run_times": {"this_property": ["r²SCAN single point with electric field gradients, 2 runs (9 atoms): 17 s (1,080 k-points) and 37 s (2,312 k-points) on 16 vCPUs (Intel Xeon).", "r²SCAN single point (9 atoms, 540 k-points): 18 s on 16 vCPUs (Intel Xeon).", "Together these used 19 vCPU-minutes."]}}